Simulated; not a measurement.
{"formula": "CuHg2GaSe4", "space_group": "I-42m", "property": "lattice thermal conductivity", "of": {"temperature_K": 300}, "method": {"name": "the phonons' Boltzmann equation with three-phonon, four-phonon and isotope scattering but none by electrons, and wave-like tunnelling between branches, on forces from r²SCAN+rVV10", "program": "The DFT code, phono3py 4.13 and FourPhonon 1.3, with our own scripts for the force constants", "known_error": "In our test of r²SCAN near 300 K on 7 crystals with such strongly damped phonons, it was typically a factor of 1.4 from the measured value, and mostly too low. None of those was a metal or a magnet, or held hydrogen."}, "notes": ["The crystal is taken as perfectly ordered, and any mixing of its elements on one kind of site, as in a solid solution, would usually lower the conductivity, and greatly if their masses differ widely.", "The conductivity is a mean over directions, for the perfect lattice as it is at 0 K, whether or not that survives to this temperature.", "The force constants were fitted to the forces in 140 randomly displaced supercells, without the long-range forces of Born charges, which need a gap.", "The strongest bonds set the cubic forces' share, which says little of a loosely held atom.", "The carriers' medians are weighted by the heat that each mode carries, and that of the free path needn't be the product of the other two. These medians follow whichever modes still carry the heat, so more scattering can raise them.", "Branches are counted from the lowest at each wavevector.", "The phonons' mesh has 1,210 wavevectors, and a listed mode's share of the heat is that of all its equivalent wavevectors together. The modes nearest Γ also stand for the longer waves that the mesh misses, so their shares, and those of the lowest frequencies, depend on the mesh. The four-phonon rates are sampled at random, so the lifetime and share of a mode that is scattered mostly that way can be far off.", "Tunnelling between branches is in the conductivity, and is left out of the shares of the heat and of the medians.", "The grains' walls are taken to scatter every phonon. The values by axis within one grain have the bulk crystal's tunnelling.", "The heat capacity and the diffusivity too are the vibrations' alone.", "The supercells' electrons are smeared by 0.2 eV, which weakens any anomaly that comes from the Fermi surface.", "Wavevectors q are in the reciprocal axes of the conventional cell.", "The values leave out spin–orbit coupling.", "The remaining notes are on the crystal's structure and ground state.", "r²SCAN+rVV10 puts Cu's and Ag's filled d levels too high, so such a compound's gap is typically 0.6 to 1.1 eV too narrow, and can close."], "caution": "Some of these results are doubtful; see the notes after them.", "structure": {"cell": {"a": 5.789, "c": 11.952}, "sites": [["Cu", "2a", 0, 0, 0], ["Hg", "4d", 0, 0.5, 0.25], ["Ga", "2b", 0, 0, 0.5], ["Se", "8i", 0.2486, 0.2486, 0.1085]], "relaxed_in": "r²SCAN+rVV10", "starting_structure": "a calculated one, made by putting other elements into a structure from the Materials Project or the Crystallography Open Database and relaxing it with the learned potential PET-OMat"}, "values": {"conductivity_W_per_m_K": 1.0, "conductivity_by_axis_W_per_m_K": {"a": 1.2, "b": 1.2, "c": 0.63}, "isotopically_pure_conductivity_W_per_m_K": 1.0, "conductivity_in_100_nm_grains_W_per_m_K": 0.83, "conductivity_by_axis_within_one_100_nm_grain_W_per_m_K": {"a": 1.0, "b": 1.0, "c": 0.5}, "frequency_below_which_heat_is_carried_in_100_nm_grains_cm-1": {"50%": 51, "90%": 97}, "percent_of_heat_by_the_lowest_three_branches_in_100_nm_grains": 38, "lattice_thermal_diffusivity_mm2_per_s": 0.63, "isochoric_heat_capacity_MJ_per_m3_K": 1.59, "heat_carriers": {"median_free_path_nm": 6.4, "median_speed_km_per_s": 1.6, "median_lifetime_ps": 4.0, "percent_of_heat_capacity_that_carries_half_the_heat": 2.7}, "frequency_below_which_heat_is_carried_cm-1": {"50%": 37, "90%": 93}, "percent_of_heat_by_frequency_cm-1": {"0 to 20": 29, "20 to 40": 23, "40 to 60": 16, "60 to 80": 14, "80 to 100": 11, "100 to 120": 3, "over 120": 4}, "percent_of_heat_by_branch": {"1": 11, "2": 20, "3": 17, "4": 3, "5": 2, "6": 2, "7 to 24": 46}, "modes_that_carry_the_most_heat": [{"branch": 2, "at": "q = (1/11, 0, 0)", "equivalent_wavevectors": 4, "frequency_cm-1": 11, "speed_km_per_s": 1.9, "lifetime_ps": 98, "percent_of_heat": 5.0}, {"branch": 3, "at": "q = (0, 0, 1/5)", "equivalent_wavevectors": 2, "frequency_cm-1": 19, "speed_km_per_s": 3.4, "lifetime_ps": 48, "percent_of_heat": 4.1}, {"branch": 3, "at": "q = (1/11, 0, 0)", "equivalent_wavevectors": 4, "frequency_cm-1": 17, "speed_km_per_s": 2.9, "lifetime_ps": 33, "percent_of_heat": 3.8}, {"branch": 2, "at": "q = (1/11, 1/11, 0)", "equivalent_wavevectors": 4, "frequency_cm-1": 14, "speed_km_per_s": 1.9, "lifetime_ps": 42, "percent_of_heat": 1.8}, {"branch": 1, "at": "q = (1/11, 0, 1/5)", "equivalent_wavevectors": 8, "frequency_cm-1": 9, "speed_km_per_s": 1.1, "lifetime_ps": 58, "percent_of_heat": 1.8}, {"branch": 2, "at": "q = (2/11, 1/11, 1/5)", "equivalent_wavevectors": 16, "frequency_cm-1": 19, "speed_km_per_s": 1.5, "lifetime_ps": 20, "percent_of_heat": 1.7}, {"branch": 1, "at": "q = (1/11, 0, 0)", "equivalent_wavevectors": 4, "frequency_cm-1": 9, "speed_km_per_s": 1.5, "lifetime_ps": 54, "percent_of_heat": 1.6}, {"branch": 2, "at": "q = (1/11, 1/11, 1/5)", "equivalent_wavevectors": 8, "frequency_cm-1": 13, "speed_km_per_s": 1.3, "lifetime_ps": 44, "percent_of_heat": 1.5}], "heat_capacity_weighted_anharmonic_linewidth_percent_of_frequency": 5.2, "cubic_forces_at_classical_thermal_displacements_percent_of_harmonic": 24, "four_phonon_percent_of_heat_carrying_phonons_scattering": 32, "tunnelling_percent_of_conductivity": 11}, "ground_state": {"method": "r²SCAN+rVV10", "program": "dft", "energy_above_hull_meV_per_atom": 24, "magnetic_order": "none"}, "notes_on_the_results": {"notes": ["In r²SCAN+rVV10 the crystal has no gap, or one of under 0.1 eV. Heat that electrons carry, which is most of a good metal's, is left out, and so is their scattering of phonons. In our test, InAs, InSb and black phosphorus, whose calculated gaps are under 0.1 eV, came within 13% of their measured conductivities. Cu, TiC and θ-TaN came within 15% of the lattice's part in published calculations that have that scattering, but W was 4 times as high. Al was about 2 to 3.5 times as high as published even without it. TiN, HfN, TaC and NbC, which were checked for their high values, were 4 to 9 times as high as published lattice parts.", "The conductivity would be 51% higher without four-phonon scattering, and 1% lower in the relaxation-time approximation.", "Our own correction for the longest sound waves, which phono3py's mesh samples poorly, gives 9% of the conductivity.", "Tunnelling isn't calculated again for the mean values without four-phonon scattering, with one isotope of each element and in grains, but is held at 0.11 W/(m K).", "By the fitted force constants, the lowest optical mode at Γ is 30 cm⁻¹, moving the atoms mostly perpendicular to c, with 41% of its kinetic energy on Hg, 30% on Se and 20% on Cu; and the lowest mode of the waves that double the cell, at q = (1/2, 1/2, 0), is 18 cm⁻¹, moving the atoms mostly perpendicular to c, with 85% of its kinetic energy on Hg and 15% on Se. Under 40 cm⁻¹ the fit can be off by tens of cm⁻¹, and can hide a weak instability.", "At 300 K its phonons are strongly damped. Heat then also shifts their frequencies, which is left out, and can change the value by a third or more.", "A separate calculation of its harmonic spectrum, by frozen waves, found no imaginary mode at its own wavevectors."]}, "run_times": {"this_property": ["Drawing of randomly displaced supercells: 1 s on 4 vCPUs (AMD EPYC).", "r²SCAN+rVV10 single point, 11 runs: from 3 s (40 atoms, 20 k-points) to 4 s (32 atoms, 36 k-points) on one H100 GPU, summing to 39 s.", "r²SCAN+rVV10 single point, 72 runs: from 49 s (24 atoms, 32 k-points) to 7.7 min (32 atoms, 30 k-points) on 4 vCPUs, summing to 2.6 h.", "r²SCAN+rVV10 single point, 61 runs: from 14 s (24 atoms, 36 k-points) to 2.2 min (40 atoms, 60 k-points) on 16 vCPUs, summing to 36 min.", "phono3py and FourPhonon, phonon Boltzmann transport with three-phonon scattering and randomly sampled four-phonon processes, after a fit of force constants to given forces (8 atoms, 1,210 three-phonon q-points): 2.0 min on 16 vCPUs (AMD EPYC).", "Together these used 21 vCPU-hours and 39 s of an H100."]}}